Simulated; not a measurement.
{"formula": "HfZrTiNi3PdAs4", "space_group": "Pm", "property": "relaxed structure and formation energy", "method": {"name": "r²SCAN", "program": "dft", "known_error": "On compounds other than oxides and halides in our tests, it missed measured formation enthalpies by 0.06 eV per atom and volumes by 1.6% on average. Its competing phases and elements may have used any of our builds. Put on one zero, their energies agreed within 0.13 meV per atom in nine of ten, but about one magnetic run in fifty ended in another state."}, "notes": ["A learned potential took the relaxation's first steps, and DFT finished it. No distortion of lower symmetry was looked for, except any that an order of spins or orbitals brings, so the crystal may be unstable against one.", "The values with spin–orbit coupling rest on a further run, with no atom moved. All the others leave it out.", "The hull is built from a list of measured and predicted phases of these elements, in the same method. Most of those were relaxed by a learned potential and then loosely by DFT, which in a few left the potential's cell as it was.", "In our tests the cohesive energies of 22 transition metals missed by 0.4 eV per atom on average, and a compound carries its elements' errors in proportion.", "The states at the Fermi level are averaged over about 0.1 eV.", "A label such as Ni1 counts that element's sites, in the structure's order.", "The formation energy is relative to hcp Hf, ω-Zr (lower in r²SCAN than its usual form), ω-Ti (lower in r²SCAN than its usual form), ferromagnetic fcc Ni, fcc Pd (ferromagnetic in r²SCAN, unlike the real metal; the moments lower that metal by about 10 meV per Pd atom) and black As (not its usual form).", "Our list of phases has no other structure of this formula, so none was compared."], "values": {"formation_energy_eV_per_atom": -0.814, "energy_above_hull_meV_per_atom": 21, "cohesive_energy_eV_per_atom": 5.02, "band_gap_eV": 0.0, "states_at_fermi_level_per_eV_per_atom": 0.13, "unenhanced_sommerfeld_coefficient_mJ_per_K2_per_mol_of_atoms": 0.32, "density_g_per_cm3": 8.47, "volume_Å3_per_atom": 16.03, "magnetic_order": "none", "formation_energy_with_spin_orbit_eV_per_atom": -0.813, "band_gap_with_spin_orbit_eV": 0.0, "states_at_fermi_level_with_spin_orbit_per_eV_per_atom": 0.14, "dimensions_of_bonding": 3, "is_polar": true, "nearest_neighbours_Å": {"Ni–As": 2.38, "Pd–As": 2.47, "Ti–As": 2.49, "Hf–As": 2.69, "Zr–As": 2.74}, "neighbours": {"Hf": "5 As (2 at 2.69, 2 at 2.83 and 1 at 2.88 Å), 4 Ni (1 at 2.70, 2 at 2.81 and 1 at 3.04 Å), 2 Pd at 2.93 Å and 2 Zr at 3.41 Å [1 more As at 3.54 Å]", "Zr": "5 As (2 at 2.74, 1 at 2.76 and 2 at 2.81 Å), 5 Ni (1 at 2.75, 2 at 2.82 and 2 at 2.90 Å), 1 Pd at 3.15 Å, 2 Ti at 3.23 and 3.40 Å and 2 Hf at 3.41 Å [1 more As at 3.51 Å]", "Ti": "5 As (1 at 2.49, 2 at 2.60 and 2 at 2.63 Å), 5 Ni (2 at 2.86, 1 at 3.11 and 2 at 3.12 Å), 1 Pd at 2.94 Å and 2 Zr at 3.23 and 3.40 Å", "Ni1": "4 As (2 at 2.42, 1 at 2.50 and 1 at 2.53 Å), 2 Ti at 2.86 Å, 2 Pd at 2.88 Å, 2 Zr at 2.90 Å and 1 Hf at 3.04 Å", "Ni2": "4 As (2 at 2.38, 1 at 2.40 and 1 at 2.45 Å), 2 Ni at 2.60 Å, 1 Hf at 2.70 Å, 2 Zr at 2.82 Å and 2 Ti at 3.12 Å [NiAs₄ tetrahedron, angles 105 to 116°]", "Ni3": "4 As (2 at 2.39, 1 at 2.40 and 1 at 2.49 Å), 2 Ni at 2.60 Å, 1 Zr at 2.75 Å, 2 Hf at 2.81 Å and 1 Ti at 3.11 Å [NiAs₄ tetrahedron, angles 104 to 114°]", "Pd": "4 As (1 at 2.47, 1 at 2.49 and 2 at 2.52 Å), 2 Ni at 2.88 Å, 2 Hf at 2.93 Å, 1 Ti at 2.94 Å and 1 Zr at 3.15 Å", "As1": "4 Ni (2 at 2.39, 1 at 2.45 and 1 at 2.50 Å), 2 Ti at 2.60 Å and 2 Zr at 2.81 Å", "As2": "2 Ni at 2.40 and 2.53 Å, 2 Pd at 2.52 Å, 2 Ti at 2.63 Å, 2 Zr at 2.74 Å and 1 Hf at 2.88 Å", "As3": "3 Ni (1 at 2.40 and 2 at 2.42 Å), 1 Pd at 2.49 Å, 2 Hf at 2.69 Å and 1 Zr at 2.76 Å", "As4": "3 Ni (2 at 2.38 and 1 at 2.49 Å), 1 Pd at 2.47 Å, 1 Ti at 2.49 Å and 2 Hf at 2.83 Å"}, "shortest_distances_of_other_pairs_Å": {"Hf–Hf": 3.78, "Zr–Zr": 3.78, "Ti–Ti": 3.78, "Pd–Pd": 3.78}, "lowest_mixture_of_other_formulas": [{"formula": "Ti3Ni4As4", "space_group": "Pm", "share_of_atoms": 0.333, "formation_energy_eV_per_atom": -0.76, "structure_is_from": "OQMD"}, {"formula": "Zr2Ni3As3", "space_group": "Pnma", "share_of_atoms": 0.327, "formation_energy_eV_per_atom": -0.861, "structure_is_from": "OQMD"}, {"formula": "Hf3Pd4As4", "space_group": "Pm", "share_of_atoms": 0.191, "formation_energy_eV_per_atom": -0.847, "structure_is_from": "OQMD"}, {"formula": "Hf3Ni3As4", "space_group": "I-43d", "share_of_atoms": 0.096, "formation_energy_eV_per_atom": -0.851, "structure_is_from": "Alexandria"}, {"formula": "HfPd3", "space_group": "P6_3/mmc", "share_of_atoms": 0.029, "formation_energy_eV_per_atom": -0.881, "structure_is_from": "the Materials Project"}, {"formula": "HfZr3As4", "space_group": "P3m1", "share_of_atoms": 0.024, "formation_energy_eV_per_atom": -1.288, "structure_is_from": "OQMD"}], "energy_above_that_mixture_meV_per_atom": 21}, "structure": {"cell": {"a": 6.394, "b": 3.782, "c": 7.291, "beta": 90.4}, "sites": [["Hf", "1a", 0, 0, 0], ["Zr", "1b", 0.0674, 0.5, 0.3845], ["Ti", "1b", 0.555, 0.5, 0.5058], ["Ni", "1a", 0.3765, 0, 0.2559], ["Ni", "1a", 0.9144, 0, 0.6367], ["Ni", "1b", 0.1605, 0.5, 0.7535], ["Pd", "1b", 0.6771, 0.5, 0.1177], ["As", "1a", 0.2943, 0, 0.5904], ["As", "1a", 0.7632, 0, 0.3341], ["As", "1b", 0.292, 0.5, 0.0623], ["As", "1b", 0.7735, 0.5, 0.7899]], "relaxed_in": "r²SCAN", "before_relaxation": {"source": "a calculated one from the Open Quantum Materials Database", "space_group": "Pm", "cell": {"a": 6.405, "b": 3.81, "c": 7.371, "beta": 90.25}, "sites": [["Hf", "1a", 0, 0, 0], ["Zr", "1b", 0.0695, 0.5, 0.3819], ["Ti", "1b", 0.5567, 0.5, 0.5043], ["Ni", "1a", 0.3784, 0, 0.2531], ["Ni", "1a", 0.9114, 0, 0.6369], ["Ni", "1b", 0.1621, 0.5, 0.7525], ["Pd", "1b", 0.6788, 0.5, 0.1181], ["As", "1a", 0.296, 0, 0.5888], ["As", "1a", 0.7644, 0, 0.3342], ["As", "1b", 0.2938, 0.5, 0.0592], ["As", "1b", 0.7696, 0.5, 0.7903]]}}, "notes_on_the_results": {"notes": ["Through its 5 As, Hf shares edges with 2 Hf, 2 Zr, 4 Ni and 2 Pd, and corners with 4 Ti, 6 Ni and 2 Pd. Through its 5 As, Zr shares edges with 2 Hf, 2 Zr, 2 Ti, 5 Ni and 1 Pd, and corners with 4 Ti, 5 Ni and 3 Pd. Through its 5 As, Ti shares edges with 2 Zr, 2 Ti, 5 Ni and 1 Pd, and corners with 4 Hf, 4 Zr, 5 Ni and 3 Pd. Through its 4 As, Ni1 shares edges with 1 Hf, 2 Zr, 2 Ti and 2 Pd, and corners with 3 Hf, 2 Zr and 8 Ni (Ni–As–Ni 103 to 129°). Through its 4 As, Ni2 shares edges with 1 Hf, 2 Zr, 2 Ti and 2 Ni, and corners with 3 Hf, 2 Ti, 4 Ni (Ni–As–Ni 105 to 126°) and 4 Pd. Through its 4 As, Ni3 shares edges with 2 Hf, 1 Zr, 1 Ti and 2 Ni, and corners with 3 Zr, 3 Ti, 6 Ni (Ni–As–Ni 104 to 129°) and 2 Pd. Through its 4 As, Pd shares edges with 2 Hf, 1 Zr, 1 Ti and 2 Ni, and corners with 2 Hf, 3 Zr, 3 Ti, 6 Ni and 2 Pd (Pd–As–Pd 97°).", "No lower state came from starting with parallel or opposed spins.", "It has no gap, as the valence and conduction bands overlap, by at least 0.22 eV.", "With spin–orbit coupling it has no gap, as the valence and conduction bands overlap by at least 0.20 eV. Without it there is none, as they overlap by at least 0.22 eV. The two overlaps come from different k-points, so a change in them needn't all be the coupling's."]}, "run_times": {"relaxation_and_ground_state": ["The learned potential PET-OMat, first guess at the structure, which DFT may not use (11 atoms): 11 s on 4 vCPUs (AMD EPYC).", "r²SCAN single point, 4 runs (11 atoms): from 19 s (180 k-points, light settings) to 22 s (192 k-points, light settings) on 4 vCPUs (AMD EPYC), summing to 81 s.", "r²SCAN single point, 8 runs: from 16 s (11 atoms, 500 k-points) to 40 s (22 atoms, 96 k-points, spin-polarised, light settings) on 16 vCPUs (AMD EPYC), summing to 3.4 min.", "r²SCAN relaxation (11 atoms, 216 k-points, 6 steps): 23 s on 16 vCPUs (AMD EPYC).", "r²SCAN single point with band energies, 3 runs (11 atoms, 252 k-points): from 14 s (bands at 30 k-points) to 74 s (bands at 1,147 k-points) on 16 vCPUs (AMD EPYC), summing to 2.2 min.", "r²SCAN single point with band energies (11 atoms, 252 k-points, bands at 10 k-points): 27 s on 4 vCPUs (AMD EPYC).", "r²SCAN single point with density of states (11 atoms, 96 k-points, 768-point k-mesh for the density of states): 21 s on 16 vCPUs (AMD EPYC).", "r²SCAN+SOC single point with density of states (11 atoms, 96 k-points, 768-point k-mesh for the density of states): 87 s on 16 vCPUs (AMD EPYC).", "r²SCAN+SOC single point with band energies (11 atoms, 96 k-points, bands at 14 k-points): 31 s on 16 vCPUs (AMD EPYC).", "Together these used 2.3 vCPU-hours."]}}